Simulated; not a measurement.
{"formula": "Ba2LaPdO6", "space_group": "Fm-3m", "property": "magnetocrystalline anisotropy and orbital moments", "method": {"name": "r²SCAN with spin–orbit coupling, by second variation with a local stand-in for r²SCAN's exchange–correlation kernel in the spins' response", "program": "dft", "known_error": "On 20 ferromagnetic metals in our tests, given their measured structures and orders, it had the measured easy direction for 15 and the anisotropy constant within a factor of two for 10, but another order can reverse its sign."}, "notes": ["These values belong to the calculated collinear order, which may well not be the real one, and another order would have others.", "The finest k-mesh has 216 points, with 94 empty bands and a smearing of 0.1 eV.", "By its cubic symmetry the crystal has no anisotropy of second order.", "The remaining notes are on the crystal's structure and ground state.", "Without a U, r²SCAN can turn an insulating oxide or halide with moments into a metal.", "r²SCAN can give a metal moments that are too large, or that the real one lacks, and can choose the wrong order."], "caution": "The crystal's structure or ground state is in some doubt; see the notes after the results.", "values": {"anisotropy_constant_MJ_per_m3": null}, "structure": {"cell": {"a": 8.561}, "sites": [["Ba", "8c", 0.25, 0.25, 0.25], ["La", "4a", 0, 0, 0], ["Pd", "4b", 0.5, 0.5, 0.5], ["O", "24e", 0.2702, 0, 0]], "relaxed_in": "r²SCAN", "starting_structure": "a calculated one from the Alexandria database"}, "ground_state": {"method": "r²SCAN", "program": "dft", "energy_above_hull_meV_per_atom": 58, "magnetic_order": "ferromagnetic"}, "notes_on_the_results": {"notes": ["None of the figures below is given as a value, since it is an oxide or a halide that comes out as a metal, which is often false and then spoils the anisotropy.", "Spin–orbit coupling is added to the collinear state by second variation. In r²SCAN the spin moments within atomic spheres are Pd 0.34, O 0.09 μB. The net spin moment gives μ₀M = 0.07 T.", "Orbital moments within atomic spheres, in second variation, with the spins along a, and positive where parallel to the atom's spin: Pd 0.071; O 0.008 μB.", "The remaining notes are on the crystal's structure and ground state.", "The Pd ions lie on a symmetry axis and, by a rough count from the net moment, may have their d level partly filled. Uniform strains that split it led to no clearly lower state, but no run started from a Jahn–Teller distortion that alternates from ion to ion. So r²SCAN could have missed a gap that needs such a distortion, or an order of the orbitals or charges."]}, "run_times": {"this_property": ["r²SCAN single point with force-theorem magnetic anisotropy (10 atoms, 6×6×6 k-mesh, spin-polarised): 30 s on 4 vCPUs (AMD EPYC)."]}}